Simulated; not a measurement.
{"formula": "Rb2InNpCl6", "space_group": "P2_1/c", "property": "Mössbauer parameters", "of": {"nucleus": "237Np"}, "method": {"name": "r²SCAN", "program": "dft", "known_error": "In our tests its isomer shifts missed 6 measured ones by 6 mm/s on average, of a range of 92."}, "notes": ["The parameters are for atoms at rest. They are calculated with harder PAW data than usual. Velocities are for the γ ray of 59.54 keV. They are calculated without the U, on the structure and in the magnetic order that r²SCAN+U gave. The coupling is eQVzz, for the ground level's tabulated quadrupole moment Q of +3886 mb (Stone, IAEA, INDC(NDS)-0833, 2021).", "The isomer shift is against NpAl₂, from the density at the nucleus by a straight line that is fitted to the measured shifts of 6 sites. So few sites, of which only one is in a metal, make the known error itself unsure. The one of Np(VI) was missed by 16 mm/s when it was left out of the fit. We haven't compared this nucleus's calculated couplings with measured ones.", "Spin–orbit coupling is left out, which can move the gradients at and beside In and Np. In our tests it moved some heavy elements' by next to nothing, and Bi's in Bi₂Se₃ by over half.", "The gradients are those of the magnetic state, whose order, uneven filling of the orbitals or slight distortion can give a site a gradient or an asymmetry that the structure's symmetry forbids.", "The remaining notes are on the crystal's structure and ground state.", "The ground state's moments on neptunium are the spins alone, without the orbital moments that spin–orbit coupling brings. The real moments on neptunium, and their order, may be quite different, or they may vanish.", "With spin–orbit coupling a gap in r²SCAN+U is usually too narrow, so it needn't be nearer the real one than the gap without.", "r²SCAN+U can choose the wrong magnetic order, or give one to a crystal that really has none."], "caution": "The crystal's structure or ground state is in some doubt; see the notes after the results.", "structure": {"cell": {"a": 7.618, "b": 8.294, "c": 13.089, "beta": 123.25}, "sites": [["Rb", "4e", 0.2149, 0.0783, 0.7472], ["In", "2a", 0, 0, 0], ["Np", "2d", 0.5, 0, 0.5], ["Cl", "4e", 0.1535, 0.1783, 0.4455], ["Cl", "4e", 0.2656, 0.7197, 0.4336], ["Cl", "4e", 0.3902, 0.0537, 0.2647]], "relaxed_in": "r²SCAN+U (U = 1 eV on Np)", "starting_structure": "a calculated one from the Alexandria database"}, "values": {"sites": {"Np": {"isomer_shift_mm_per_s": 29, "quadrupole_coupling_mm_per_s": null}}}, "ground_state": {"method": "r²SCAN+U", "program": "dft", "energy_above_hull_meV_per_atom": 45, "magnetic_order": "ferromagnetic", "kind_of_order_is_decided_in_this_method": false}, "notes_on_the_results": {"notes": ["At Np the calculation gives a quadrupole coupling eQVzz of −18.60 mm/s, from Vzz = −9.51 at 44° to its shortest bond (to Cl) and η = 0.15, with Vzz in 10²¹ V/m².", "No quadrupole coupling is given as a value, since the f shell may be partly filled, and this calculation can't be relied on for which of its orbitals are filled.", "No hyperfine field is given, since at Np it usually comes mostly from the 5f electrons' orbital moment, which needs spin–orbit coupling.", "The remaining notes are on the crystal's structure and ground state.", "The magnetic order is undecided, since the lowest states are too close to rank with confidence. The spins lie 7.6 Å or more apart and hardly couple, so they would be paramagnetic at all but the lowest temperatures.", "The electrons with a U may settle in several states, and this is the lowest that a search found in this cell."]}, "run_times": {"this_property": ["r²SCAN single point, 2 runs (20 atoms, spin-polarised): 24 s (18 k-points) and 73 s (60 k-points) on 16 vCPUs (Intel Xeon).", "r²SCAN single point with electric field gradients (20 atoms, 60 k-points, spin-polarised, 800 eV cutoff): 98 s on 16 vCPUs (AMD EPYC).", "Together these used 52 vCPU-minutes."]}}